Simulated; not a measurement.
{"formula": "BaPdSb3", "space_group": "Cmcm", "property": "Mössbauer parameters", "of": {"nucleus": "121Sb"}, "method": {"name": "r²SCAN+rVV10", "program": "dft", "known_error": "In our tests its isomer shifts missed 16 measured ones by 0.5 mm/s on average, and its quadrupole couplings missed 83 measured ones of various elements, three of them Sb's, by 10% in the median."}, "notes": ["The parameters are for atoms at rest. Velocities are for the γ ray of 37.13 keV. The coupling is eQVzz, for the ground level's tabulated quadrupole moment Q of −543 mb (Stone, IAEA, INDC(NDS)-0833, 2021). A site's number counts its element's sites in the structure's order.", "The isomer shift is against InSb, from the density at the nucleus by a straight line that is fitted to the measured shifts of 16 sites. In our tests that line put InSb itself at +0.47 mm/s, and not at zero. How well it ranks similar crystals hasn't been tested.", "Spin–orbit coupling is left out, which can move the gradients at and beside Sb. In our tests it moved some heavy elements' by next to nothing, and Bi's in Bi₂Se₃ by over half."], "values": {"sites": {"Sb1": {"isomer_shift_mm_per_s": -1.82, "quadrupole_coupling_mm_per_s": 13.47, "Vzz_1e21_V_per_m2": -30.7, "asymmetry": 0.29, "Vzz_axis": "along b (towards a neighbouring Pd)"}, "Sb2": {"isomer_shift_mm_per_s": -1.2, "quadrupole_coupling_mm_per_s": 11.07, "Vzz_1e21_V_per_m2": -25.2, "asymmetry": 0.12, "Vzz_axis": "at 54° to its shortest bond (to Pd)"}}, "mean_isomer_shift_mm_per_s": -1.41}, "structure": {"cell": {"a": 7.613, "b": 10.183, "c": 7.234}, "sites": [["Ba", "4c", 0, 0.2363, 0.25], ["Pd", "4c", 0, 0.6128, 0.25], ["Sb", "4c", 0, 0.8782, 0.25], ["Sb", "8e", 0.2826, 0, 0]], "relaxed_in": "r²SCAN+rVV10", "starting_structure": "a calculated one from the Alexandria database"}, "ground_state": {"method": "r²SCAN+rVV10", "program": "dft", "energy_above_hull_meV_per_atom": 62, "magnetic_order": "none"}, "notes_on_the_results": {"notes": ["By Löwdin's projections, Sb1's valence shell holds 1.70 s and 3.29 p electrons, of which the p orbital along the axis of Vzz holds 1.31 electrons, and the two across it 0.99 each on average; Sb2's valence shell holds 1.67 s and 3.37 p electrons, of which the p orbital along the axis of Vzz holds 1.32 electrons, and the two across it 1.03 each on average. These counts move charge from anions to cations, so they compare only between sites with like neighbours, and to about 0.03 electron. In our tests such counts followed large changes of a gradient, but not always those of about 10%. In a few test crystals an s electron was worth about −19 mm/s of shift, and a p electron +1."]}, "run_times": {"this_property": ["r²SCAN+rVV10 single point with electric field gradients, 2 runs (10 atoms): 22 s (700 k-points) and 29 s (1,452 k-points) on 16 vCPUs (AMD EPYC).", "r²SCAN+rVV10 single point (10 atoms, 360 k-points): 13 s on 16 vCPUs (AMD EPYC).", "Together these used 17 vCPU-minutes."]}}